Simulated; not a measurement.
{"formula": "Cu3Nb2O8", "space_group": "P-1", "property": "effective masses", "method": {"name": "r²SCAN without spin–orbit coupling or phonons, as the bare bands' conductivity masses, averaged over each edge's carriers at 300 K", "program": "The DFT code and BoltzTraP2 26.3.1", "known_error": "We have no test on magnets or on bands as narrow as its electrons' and holes', whose masses depend strongly on the functional, and whose real carriers often hop as small polarons."}, "notes": ["A carrier's mass is the harmonic mean over directions.", "The distance to the next band is the least at one k-point, among the states within 0.1 eV of the edge.", "The moments are held in their order, which a real crystal may have lost at 300 K. Another order, even of nearly the same energy, can halve or double a heavy mass.", "The remaining notes are on the crystal's structure and ground state.", "A crystal with this formula and space group has been made, but this one began from another, predicted structure, and needn't have the same arrangement of atoms.", "r²SCAN can choose the wrong magnetic order, or give one to a crystal that really has none."], "caution": "Some of these results are doubtful; see the notes after them.", "structure": {"cell": {"a": 5.714, "b": 5.289, "c": 6.477, "alpha": 79.1, "beta": 95.11, "gamma": 65.28}, "sites": [["Cu", "1a", 0, 0, 0], ["Cu", "2i", 0.2697, 0.154, 0.3383], ["Nb", "2i", 0.3623, 0.367, 0.8364], ["O", "2i", 0.0984, 0.6996, 0.6807], ["O", "2i", 0.2457, 0.1456, 0.0383], ["O", "2i", 0.314, 0.6083, 0.1068], ["O", "2i", 0.3866, 0.1655, 0.6195]], "relaxed_in": "r²SCAN", "starting_structure": "a calculated one from the Open Quantum Materials Database"}, "values": {"electron_mass_mₑ": 7.4, "electron_masses_by_direction_mₑ": {"at 28° from the normal to the bc plane": 3.5, "at 32° from c": 10, "at 44° from b": 47}, "electron_density_of_states_mass_mₑ": 9.1, "effective_density_of_conduction_states_at_300_K_per_cm3": 6.8e+20, "distance_to_the_next_conduction_band_of_its_spin_eV": 0.0, "hole_mass_mₑ": 6.7, "hole_masses_by_direction_mₑ": {"at 28° from the normal to the bc plane": 3.4, "at 42° from b": 7.9, "at 49° from the normal to the ab plane": 44}, "hole_density_of_states_mass_mₑ": 9.6, "effective_density_of_valence_states_at_300_K_per_cm3": 7.5e+20, "distance_to_the_next_valence_band_of_its_spin_eV": 0.07}, "ground_state": {"method": "r²SCAN", "program": "dft", "energy_above_hull_meV_per_atom": 89, "magnetic_order": "antiferromagnetic"}, "notes_on_the_results": {"notes": ["The gap of these bands, 1.38 eV, is well under HSE06's, 3.51, but HSE06 can overstate the gaps of such compounds, so either may be the nearer.", "The magnetic cell is twice as large as the crystal's primitive cell. That folds the bands, so the next band can be the same one, brought from another wavevector.", "The remaining notes are on the crystal's structure and ground state.", "The crystal's relaxation moved far from the starting structure.", "Another structure of this formula, one from the Materials Project in space group P-1 too but with its atoms arranged differently, lies 60 meV per atom below the crystal.", "Without a U, the gap in r²SCAN of a compound with moments on an open d shell can be several times too narrow."]}, "run_times": {"this_property": ["r²SCAN single point with band energies, 6 runs (26 atoms, 140 k-points, spin-polarised): from 24 s (bands at 2 k-points) to 79 s (bands at 320 k-points) on 16 vCPUs (AMD EPYC), summing to 4.9 min.", "BoltzTraP2, band interpolation and Boltzmann transport (26 atoms, 12 bands, 371 irreducible k-points): 14 s on 4 vCPUs (AMD EPYC).", "Together these used 80 vCPU-minutes."]}}